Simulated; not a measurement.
{"formula": "Ca2MnGeO6", "space_group": "P2_1/c", "property": "a calculation that gave no result", "of": {"calculation": "magnetocrystalline anisotropy", "settings": {"functional": "r2SCAN", "self-consistent": false}}, "method": {"name": "magnetocrystalline anisotropy, for the crystal as relaxed in r²SCAN+U (U = 1.7 eV on Mn)", "program": "dft"}, "notes": ["The remaining notes are on the crystal's structure and ground state.", "In our tests on oxides, the gap in r²SCAN with a U missed measured ones by 0.5 eV on average, and was about as often too wide as too narrow.", "r²SCAN+U can choose the wrong magnetic order, or give one to a crystal that really has none."], "structure": {"cell": {"a": 5.261, "b": 5.289, "c": 9.114, "beta": 125.23}, "sites": [["Ca", "4e", 0.2428, 0.0369, 0.75], ["Mn", "2a", 0, 0, 0], ["Ge", "2d", 0.5, 0, 0.5], ["O", "4e", 0.1775, 0.2125, 0.4638], ["O", "4e", 0.2518, 0.7146, 0.4635], ["O", "4e", 0.3209, 0.0124, 0.251]], "relaxed_in": "r²SCAN+U (U = 1.7 eV on Mn)", "starting_structure": "a calculated one from the Alexandria database"}, "ground_state": {"method": "r²SCAN+U", "program": "dft", "energy_above_hull_meV_per_atom": 50, "magnetic_order": "ferromagnetic"}, "notes_on_the_results": {"notes": ["The anisotropy is not settled, since second variation comes out unstable, and self-consistent runs alone aren't made for an order of so low a symmetry. The finest k-mesh has 54 points, with a smearing of 0.05 eV. An unstable response may be the method's fault, or the calculated collinear order may be no minimum."]}, "run_times": {"this_calculation": ["r²SCAN single point with force-theorem magnetic anisotropy, stopped by an error, 3 runs (20 atoms, 54 k-points, spin-polarised): 29 to 50 s each on 16 vCPUs (AMD EPYC), summing to 1.8 min.", "r²SCAN single point (20 atoms, 54 k-points, spin-polarised): 40 s on 4 vCPUs (AMD EPYC).", "pymatgen, Ewald sums of magnetic dipoles: 1 s on 4 vCPUs (AMD EPYC).", "Together these used 32 vCPU-minutes."]}}